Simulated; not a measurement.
{"material": "amorphous Ta₀.₉Hf₀.₁O₂.₄₅ on monolayer MoS₂", "family": "amorphous insulators on monolayer channels", "design": {"channel": "MoS2", "host": "Ta", "guest": "Hf", "share": 0.1, "nitrogen": 0}, "what": "one periodic stack of amorphous Ta₀.₉Hf₀.₁O₂.₄₅ and monolayer MoS₂, with two interfaces", "formula": "Hf3Mo12Ta28H8O80S24", "method": "A stack is periodic, with one perfect trigonal prismatic sheet of 12 formula units between the two faces of a film of the insulator. The film was melted and quenched alone by the learned potential PET-MAD, with every mass set to 25 u, and four hydrogens on each face, which extra anions balance (two H₂O in an oxide). Restraints kept it within 21 Å, the anions apart, and each hydrogen on an anion near its face. That potential, with D3's dispersion, laid the sheet on the film and set the stack's height. Then r²SCAN+rVV10 relaxed its atoms for up to about eight steps at Γ, and r²SCAN at one other k-point lined up the sheet and the film's middle by the potentials at their atoms. The insulator's edges are medians over 6 cells of the glass alone, which PET-MAD quenched and r²SCAN relaxed. They are from PBE0 with 1/ε∞ of exact exchange, in one snapshot of PET-MAD's zero-point and 300 K vibrations. The sheet is cut from the 2H crystal, as r²SCAN+rVV10 relaxes that. Its edges are the free sheet's in HSE06, each moved as spin–orbit coupling moves r²SCAN's. The code is our DFT code, but for the crystal, the spin–orbit shifts and the glass's ε∞, which are VASP's.", "check_against_measurements": {"summary": "This method failed its check, against 20 barriers for holes by photoemission on MoS₂ and WS₂ of one or more layers. A change of insulator was 1.31 eV off (root mean square), where 0.5 was allowed and predicting no change gives 1.28. The values were 1.0 eV off, and the worst, one each of TiO₂ and ZnO, 2.5 eV. Three changes of channel on silica were 0.95 eV off, against 0.57. Six conduction edges by internal photoemission were from 0.4 eV too low to 1.4 eV too high. These figures are from before hydrogen was tethered to the anions in the melt. The channel's gap, which the barrier for electrons subtracts, is unchecked, as are the density, the permittivity and the bonds.", "properties": {}}, "caveats": ["The barriers rest on the dipoles of the film's faces, which the potential and the assumed amount of hydrogen set, and the standard errors leave that out. The potential feels no long-range field, and nothing keeps a film unpolarised. So a stack's barriers are for the film's middle, between faces whose own can differ by 2 eV. An insulator that is grown on a sheet may meet it quite differently, and its screening of the sheet's gap isn't included.", "A stack has a gap if r²SCAN gives it over 0.3 eV at its one k-point. The others are averaged in, and the mean is unsound if they are the majority.", "By our own rule, a cell is partly crystallised if its cations' strongest Bragg peak is over half a perfect crystal's. Glassy ones have 0.15 to 0.4 of it, and some lie between.", "The hybrid's gaps of these glasses can miss those of real films by about 2 eV either way. Silica's is 9.9 eV against a measured 8.9 (Afanas'ev and Stesmans, 2000).", "The quick quench leaves defects in some films, such as molecules of water, or silicon with under four anions."], "this_stack": {"electron_barrier_ev": 1.723, "hole_barrier_ev": 1.816, "r2scan_gap_at_one_k_point_ev": 2.144}, "mean_of_all_stacks": {"electron_barrier_ev": 1.193, "hole_barrier_ev": 2.344, "percent_with_a_gap": 100.0}, "partly_crystallised": false, "strongest_bragg_peak_of_the_cations": 0.319, "closest_pair_across_without_hydrogen": {"atoms": "S–O", "angstrom": 3.15}, "hydrogens_on_no_anion": 0, "oxygens_with_two_or_more_hydrogens": 2, "quench_ps": 13.8, "structure_from_learned_potential": {"lattice_angstrom": [[11.0, 0.0, 0.0], [-5.5, 9.526, 0.0], [0.0, 0.0, 26.756]], "sites_fractional": [["Mo", 0.1452, 0.6475, 0.0573], ["S", 0.8126, 0.3149, 0.9979], ["S", 0.8127, 0.3157, 0.1141], ["Mo", 0.3121, 0.9821, 0.0567], ["S", 0.9806, 0.6487, 0.9984], ["S", 0.9779, 0.6482, 0.1141], ["Mo", 0.1451, 0.1481, 0.0552], ["S", 0.8132, 0.8159, 0.9979], ["S", 0.8127, 0.8161, 0.114], ["Mo", 0.3114, 0.4808, 0.0561], ["S", 0.9784, 0.1488, 0.9976], ["S", 0.9796, 0.1486, 0.1138], ["Mo", 0.479, 0.8162, 0.0568], ["S", 0.1454, 0.4825, 0.9984], ["S", 0.1454, 0.4803, 0.1146], ["Mo", 0.4792, 0.3151, 0.0558], ["S", 0.1466, 0.9816, 0.9977], ["S", 0.1451, 0.9833, 0.1139], ["Mo", 0.647, 0.6489, 0.0559], ["S", 0.3126, 0.3155, 0.9975], ["S", 0.3108, 0.3132, 0.1134], ["Mo", 0.8128, 0.9824, 0.0559], ["S", 0.479, 0.6494, 0.9984], ["S", 0.4795, 0.6485, 0.114], ["Mo", 0.6463, 0.1491, 0.0562], ["S", 0.3098, 0.8137, 0.9999], ["S", 0.3124, 0.8159, 0.1152], ["Mo", 0.8128, 0.4814, 0.0558], ["S", 0.479, 0.1477, 0.998], ["S", 0.4798, 0.15, 0.1144], ["Mo", 0.9795, 0.8157, 0.056], ["S", 0.6466, 0.4822, 0.9977], ["S", 0.6468, 0.4821, 0.1136], ["Mo", 0.9788, 0.3149, 0.0561], ["S", 0.6456, 0.9822, 0.9983], ["S", 0.6471, 0.9834, 0.1144], ["Ta", 0.2408, 0.0635, 0.2887], ["O", 0.4562, 0.3571, 0.3515], ["O", 0.7818, 0.3608, 0.6603], ["O", 0.1793, 0.96, 0.2314], ["O", 0.5179, 0.9258, 0.5126], ["O", 0.8196, 0.139, 0.6518], ["O", 0.65, 0.8898, 0.7216], ["O", 0.1963, 0.2196, 0.294], ["Ta", 0.9799, 0.7826, 0.3691], ["O", 0.1113, 0.1541, 0.4922], ["Ta", 0.7348, 0.9892, 0.3424], ["O", 0.8844, 0.4418, 0.4613], ["O", 0.98, 0.706, 0.8037], ["O", 0.6334, 0.181, 0.4658], ["O", 0.3838, 0.7922, 0.6017], ["O", 0.065, 0.4187, 0.2825], ["O", 0.4133, 0.9439, 0.6898], ["O", 0.114, 0.1569, 0.6692], ["O", 0.1182, 0.7352, 0.3987], ["Ta", 0.7285, 0.4876, 0.6763], ["Ta", 0.0763, 0.5331, 0.3333], ["O", 0.7866, 0.8056, 0.7833], ["Ta", 0.4476, 0.0595, 0.4961], ["O", 0.5366, 0.7155, 0.5102], ["O", 0.9306, 0.417, 0.573], ["Ta", 0.4336, 0.4131, 0.7669], ["O", 0.3779, 0.4387, 0.7044], ["O", 0.6516, 0.2958, 0.5693], ["O", 0.2686, 0.7044, 0.3286], ["O", 0.4135, 0.2073, 0.2636], ["O", 0.3298, 0.9636, 0.5499], ["Ta", 0.3636, 0.7046, 0.5417], ["O", 0.8134, 0.4436, 0.8122], ["O", 0.5811, 0.0734, 0.6191], ["O", 0.3173, 0.3117, 0.5847], ["Hf", 0.9379, 0.0437, 0.6331], ["O", 0.8725, 0.6361, 0.7176], ["O", 0.4315, 0.8028, 0.4017], ["Ta", 0.5155, 0.5486, 0.4724], ["O", 0.0169, 0.9051, 0.4244], ["O", 0.3747, 0.136, 0.6265], ["O", 0.6201, 0.475, 0.4412], ["O", 0.4319, 0.2182, 0.5121], ["Ta", 0.9738, 0.0495, 0.4448], ["O", 0.9901, 0.6785, 0.5369], ["O", 0.3405, 0.9851, 0.4383], ["O", 0.8138, 0.9364, 0.3895], ["O", 0.1844, 0.0977, 0.865], ["O", 0.4831, 0.2955, 0.8162], ["Ta", 0.0831, 0.2727, 0.3315], ["Ta", 0.6523, 0.2959, 0.7946], ["Ta", 0.6034, 0.7993, 0.784], ["O", 0.8259, 0.9236, 0.491], ["Ta", 0.3089, 0.8611, 0.3839], ["O", 0.9496, 0.7318, 0.2297], ["Ta", 0.1751, 0.3145, 0.5378], ["O", 0.7876, 0.6682, 0.3714], ["O", 0.6624, 0.4928, 0.2934], ["O", 0.4149, 0.8705, 0.8994], ["O", 0.034, 0.2132, 0.5823], ["O", 0.0791, 0.1769, 0.3882], ["O", 0.2867, 0.5233, 0.5629], ["O", 0.4344, 0.5505, 0.2955], ["O", 0.6179, 0.4229, 0.7386], ["O", 0.1038, 0.9692, 0.7683], ["O", 0.5073, 0.5999, 0.7925], ["O", 0.5036, 0.611, 0.4034], ["O", 0.0535, 0.9252, 0.322], ["O", 0.6489, 0.916, 0.8399], ["O", 0.4392, 0.8262, 0.7855], ["O", 0.6237, 0.153, 0.8431], ["O", 0.66, 0.1816, 0.7424], ["O", 0.7295, 0.8968, 0.5945], ["O", 0.5534, 0.4104, 0.6394], ["O", 0.6777, 0.0995, 0.3736], ["O", 0.9787, 0.63, 0.3208], ["O", 0.5869, 0.5115, 0.5358], ["Ta", 0.5061, 0.3423, 0.5687], ["Ta", 0.4762, 0.4041, 0.2778], ["O", 0.0823, 0.394, 0.5013], ["Ta", 0.4879, 0.9593, 0.8377], ["O", 0.7763, 0.1296, 0.5444], ["O", 0.3267, 0.9879, 0.3319], ["O", 0.7201, 0.3531, 0.3745], ["Ta", 0.0113, 0.5162, 0.5134], ["O", 0.9894, 0.9314, 0.5833], ["O", 0.9091, 0.8913, 0.6859], ["O", 0.1535, 0.8258, 0.6319], ["Hf", 0.3137, 0.2575, 0.6655], ["Ta", 0.7746, 0.2416, 0.5987], ["O", 0.82, 0.6305, 0.624], ["O", 0.3495, 0.0065, 0.8183], ["O", 0.4678, 0.4465, 0.209], ["Ta", 0.9299, 0.8158, 0.7448], ["Ta", 0.6961, 0.9343, 0.5323], ["O", 0.2267, 0.4712, 0.3592], ["Ta", 0.7888, 0.2604, 0.423], ["Ta", 0.265, 0.1165, 0.7999], ["Hf", 0.6232, 0.0398, 0.6919], ["O", 0.3501, 0.1969, 0.733], ["Ta", 0.4155, 0.6486, 0.3498], ["Ta", 0.645, 0.4659, 0.371], ["O", 0.8999, 0.127, 0.3076], ["O", 0.3391, 0.413, 0.4815], ["O", 0.2618, 0.3, 0.7987], ["Ta", 0.9881, 0.7679, 0.5953], ["Ta", 0.359, 0.9565, 0.6245], ["O", 0.208, 0.6722, 0.5033], ["O", 0.9663, 0.3682, 0.373], ["O", 0.8775, 0.1631, 0.4449], ["O", 0.5773, 0.822, 0.3189], ["H", 0.94, 0.6768, 0.2597], ["H", 0.4627, 0.5249, 0.1956], ["H", 0.0865, 0.8654, 0.2286], ["H", 0.9317, 0.6706, 0.2015], ["H", 0.0237, 0.7485, 0.8349], ["H", 0.4562, 0.8272, 0.9189], ["H", 0.1604, 0.1645, 0.8777], ["H", 0.9159, 0.5993, 0.8083]]}, "structure_after_r2scan": {"lattice_angstrom": [[11.0, 0.0, 0.0], [-5.5, 9.526, 0.0], [0.0, 0.0, 26.756]], "sites_fractional": [["Mo", 0.1094, 0.604, 0.0555], ["S", 0.7756, 0.2707, 0.9966], ["S", 0.7756, 0.2711, 0.1133], ["Mo", 0.2758, 0.9378, 0.055], ["S", 0.9431, 0.6043, 0.9967], ["S", 0.9419, 0.6039, 0.1132], ["Mo", 0.1092, 0.1043, 0.0547], ["S", 0.776, 0.7713, 0.9966], ["S", 0.7759, 0.7707, 0.1135], ["Mo", 0.2755, 0.4371, 0.055], ["S", 0.9421, 0.1042, 0.9966], ["S", 0.943, 0.1045, 0.1134], ["Mo", 0.4427, 0.7717, 0.0554], ["S", 0.109, 0.4377, 0.9968], ["S", 0.1092, 0.4369, 0.1136], ["Mo", 0.4425, 0.2709, 0.0548], ["S", 0.1093, 0.9375, 0.9964], ["S", 0.1089, 0.9379, 0.113], ["Mo", 0.6097, 0.6042, 0.0549], ["S", 0.2758, 0.2711, 0.9964], ["S", 0.2755, 0.2701, 0.1132], ["Mo", 0.7761, 0.9376, 0.0553], ["S", 0.4425, 0.6049, 0.9968], ["S", 0.4427, 0.6045, 0.113], ["Mo", 0.609, 0.1045, 0.0551], ["S", 0.2751, 0.7701, 0.9973], ["S", 0.2758, 0.7717, 0.1138], ["Mo", 0.7754, 0.4372, 0.0548], ["S", 0.4424, 0.1039, 0.9964], ["S", 0.4422, 0.1047, 0.1135], ["Mo", 0.9425, 0.7713, 0.0549], ["S", 0.6092, 0.4376, 0.9963], ["S", 0.6095, 0.4373, 0.1131], ["Mo", 0.9424, 0.2709, 0.0551], ["S", 0.6102, 0.9382, 0.9971], ["S", 0.6096, 0.9384, 0.1137], ["Ta", 0.2452, 0.077, 0.2905], ["O", 0.4626, 0.3703, 0.3554], ["O", 0.7868, 0.3671, 0.6602], ["O", 0.1916, 0.978, 0.232], ["O", 0.5273, 0.938, 0.5143], ["O", 0.8288, 0.1482, 0.6511], ["O", 0.6699, 0.9008, 0.7174], ["O", 0.2149, 0.2447, 0.296], ["Ta", 0.9862, 0.799, 0.3672], ["O", 0.1219, 0.1719, 0.4924], ["Ta", 0.7476, 0.0087, 0.342], ["O", 0.8929, 0.4587, 0.4643], ["O", 0.0043, 0.7174, 0.8001], ["O", 0.6416, 0.1939, 0.4665], ["O", 0.3862, 0.8018, 0.6044], ["O", 0.077, 0.4412, 0.2837], ["O", 0.4241, 0.9564, 0.6924], ["O", 0.1225, 0.1726, 0.6712], ["O", 0.1176, 0.7428, 0.4006], ["Ta", 0.7385, 0.4975, 0.6761], ["Ta", 0.0853, 0.552, 0.335], ["O", 0.8167, 0.825, 0.7761], ["Ta", 0.4569, 0.0745, 0.4986], ["O", 0.5474, 0.7306, 0.5114], ["O", 0.9347, 0.4249, 0.574], ["Ta", 0.4514, 0.4269, 0.7671], ["O", 0.3908, 0.4531, 0.7056], ["O", 0.6529, 0.2986, 0.5686], ["O", 0.2776, 0.7225, 0.3303], ["O", 0.4227, 0.216, 0.2682], ["O", 0.3413, 0.9747, 0.5522], ["Ta", 0.3735, 0.7267, 0.5423], ["O", 0.8316, 0.4575, 0.812], ["O", 0.5883, 0.0826, 0.6204], ["O", 0.326, 0.3281, 0.5862], ["Hf", 0.9531, 0.0603, 0.6317], ["O", 0.8946, 0.6426, 0.7148], ["O", 0.4335, 0.8142, 0.4051], ["Ta", 0.5253, 0.5641, 0.4741], ["O", 0.0296, 0.9234, 0.4232], ["O", 0.3805, 0.1473, 0.627], ["O", 0.6363, 0.4991, 0.4423], ["O", 0.4336, 0.2294, 0.5129], ["Ta", 0.9848, 0.0651, 0.4452], ["O", 0.0037, 0.6933, 0.5471], ["O", 0.345, 0.9955, 0.4424], ["O", 0.8252, 0.9569, 0.3898], ["O", 0.1965, 0.0987, 0.8613], ["O", 0.5004, 0.3068, 0.8164], ["Ta", 0.0953, 0.2934, 0.3333], ["Ta", 0.6702, 0.3073, 0.7963], ["Ta", 0.6305, 0.8152, 0.7808], ["O", 0.8379, 0.9373, 0.4907], ["Ta", 0.3089, 0.8711, 0.3878], ["O", 0.9652, 0.7458, 0.2261], ["Ta", 0.1872, 0.3333, 0.5374], ["O", 0.7948, 0.6876, 0.3702], ["O", 0.6617, 0.5036, 0.2945], ["O", 0.4377, 0.8852, 0.8955], ["O", 0.0465, 0.2287, 0.5826], ["O", 0.0902, 0.1944, 0.3889], ["O", 0.3023, 0.5432, 0.5611], ["O", 0.4396, 0.5643, 0.2984], ["O", 0.6331, 0.4364, 0.7391], ["O", 0.1318, 0.9795, 0.7633], ["O", 0.5332, 0.6164, 0.7919], ["O", 0.5107, 0.6263, 0.4049], ["O", 0.0521, 0.9429, 0.3202], ["O", 0.6819, 0.9387, 0.835], ["O", 0.4661, 0.8404, 0.7838], ["O", 0.6465, 0.1703, 0.8459], ["O", 0.6735, 0.1888, 0.7446], ["O", 0.7409, 0.9083, 0.5949], ["O", 0.5599, 0.4165, 0.6403], ["O", 0.6942, 0.1192, 0.3747], ["O", 0.9896, 0.6509, 0.3199], ["O", 0.5947, 0.5227, 0.537], ["Ta", 0.5126, 0.353, 0.5696], ["Ta", 0.4729, 0.411, 0.2808], ["O", 0.0913, 0.4124, 0.504], ["Ta", 0.5167, 0.9743, 0.8365], ["O", 0.7846, 0.1393, 0.5442], ["O", 0.3212, 0.9968, 0.3363], ["O", 0.7308, 0.372, 0.3766], ["Ta", 0.0186, 0.5348, 0.5167], ["O", 0.0031, 0.9505, 0.5806], ["O", 0.9408, 0.8912, 0.677], ["O", 0.1615, 0.8454, 0.6373], ["Hf", 0.3233, 0.2725, 0.6661], ["Ta", 0.7799, 0.2489, 0.5989], ["O", 0.8149, 0.6391, 0.6242], ["O", 0.3786, 0.0226, 0.8148], ["O", 0.4506, 0.4409, 0.212], ["Ta", 0.9591, 0.8258, 0.7403], ["Ta", 0.7065, 0.9441, 0.5326], ["O", 0.2335, 0.4899, 0.3617], ["Ta", 0.8003, 0.2784, 0.4252], ["Ta", 0.2884, 0.127, 0.7982], ["Hf", 0.6336, 0.0494, 0.6924], ["O", 0.3701, 0.2137, 0.732], ["Ta", 0.4256, 0.6686, 0.3516], ["Ta", 0.653, 0.4825, 0.3717], ["O", 0.9148, 0.1479, 0.3081], ["O", 0.3492, 0.4247, 0.4811], ["O", 0.2811, 0.3106, 0.7991], ["Ta", 0.9915, 0.7886, 0.6031], ["Ta", 0.365, 0.9674, 0.6276], ["O", 0.2155, 0.6886, 0.5041], ["O", 0.975, 0.3834, 0.3741], ["O", 0.8894, 0.1811, 0.4463], ["O", 0.5855, 0.8398, 0.3213], ["H", 0.9512, 0.6909, 0.2565], ["H", 0.4408, 0.5132, 0.1954], ["H", 0.1009, 0.8832, 0.2281], ["H", 0.9471, 0.6837, 0.198], ["H", 0.0562, 0.7612, 0.83], ["H", 0.4225, 0.8129, 0.9193], ["H", 0.1635, 0.1595, 0.8732], ["H", 0.9383, 0.6122, 0.8057]]}, "definitions": "The barrier for holes is the channel's valence edge less the insulator's, and that for electrons is the insulator's conduction edge less the channel's. By our own rule, the glass's valence edge passes over one filled level for every 20 anions, which in oxides usually puts it 0.2 to 0.7 eV under the highest, and with nitrogen can put it further. Its conduction edge passes over up to as many empty levels that are spread over fewer than ten atoms.", "run_times": ["r²SCAN and HSE06 on the channel in our DFT code, 2 runs (3 to 12 atoms): 8 to 30 s each on 16 vCPUs (AMD EPYC, Intel Xeon).", "melt, quench and vibrations of the glass with PET-MAD, 6 runs (100 atoms): 1,590 to 1,985 s each on 4 vCPUs (AMD EPYC).", "r²SCAN relaxation of the glass in our DFT code, 6 runs (100 atoms): 165 to 435 s each on 16 vCPUs (AMD EPYC, Intel Xeon).", "levels of the glass in our DFT code, once with HSE06 and twice with dielectric-dependent PBE0, 6 runs (100 atoms): 236 to 501 s each on 16 vCPUs (AMD EPYC).", "melt and quench of the film with PET-MAD, 16 runs (119 atoms): 1,357 to 2,271 s each on 4 vCPUs (AMD EPYC, Intel Xeon).", "relaxation of the sheet on the film with PET-MAD and D3, 16 runs (155 atoms): 177 to 1,495 s each on 4 vCPUs (AMD EPYC, Intel Xeon).", "r²SCAN+rVV10 relaxation of the stack in our DFT code, 16 runs (155 atoms): 76 to 214 s each on 16 vCPUs (AMD EPYC, Intel Xeon)."]}